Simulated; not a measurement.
{"formula": "CaAl4O7", "space_group": "C2/c", "property": "vacancy", "of": {"defect": "O vacancy", "site": ["O", "8f", 0.1185, 0.2549, 0.6489], "charge": 0}, "method": {"name": "r²SCAN supercell, relaxed in a fixed cell", "program": "dft", "known_error": "In 25 pure metals the vacancy's energy was 0.3 eV from the measured one on average and up to 1.1 eV off, and O's in twelve oxides 0.8 eV and up to 1.9; no alloy or metallic compound was checked, and of magnetic compounds only two oxides, whose O vacancies were 0.3 and 0.9 eV too high."}, "notes": ["It is in a supercell of 96 atoms that repeats every 10.4 Å.", "In the compound the chemical potential of O is at most its element's, and wherever it is lower, the vacancy costs less by as much.", "Only the neutral defect was calculated, though in a crystal with a gap a charged one may cost less.", "An element's sites are numbered in the order in which the structure lists them.", "The remaining notes are on the crystal's structure and ground state.", "The gap in r²SCAN is typically 20 to 30% too narrow, by our tests."], "values": {"formation_energy_with_its_atom_put_in_its_element_eV": 6.46, "the_same_with_no_atom_moved_eV": 6.87, "element_as": "O₂ molecules", "change_of_net_moment_muB": 0.0}, "structure": {"cell": {"a": 12.855, "b": 8.876, "c": 5.449, "beta": 106.51}, "sites": [["Ca", "4e", 0, 0.1937, 0.25], ["Al", "8f", 0.1204, 0.4405, 0.7442], ["Al", "8f", 0.1632, 0.0861, 0.8038], ["O", "4e", 0, 0.4681, 0.25], ["O", "8f", 0.1152, 0.0532, 0.0689], ["O", "8f", 0.1185, 0.2549, 0.6489], ["O", "8f", 0.1929, 0.4436, 0.0808]], "relaxed_in": "r²SCAN", "starting_structure": "a measured one from the Crystallography Open Database"}, "ground_state": {"method": "r²SCAN", "program": "dft", "energy_above_hull_meV_per_atom": 3, "magnetic_order": "none"}, "notes_on_the_results": {"notes": ["Of the sites that DFT relaxed, the cheapest is O3.", "Relaxing moves the nearest atoms: 2 Al by 0.18 Å inwards on average. The only distance that shortens by 0.4 Å or more, to under 3.6 Å, is Al–Al, from 3.19 to 2.78 Å.", "The crystal's gap in r²SCAN is 4.77 eV, and the vacancy leaves 2.0 electrons in it, about 1.3 eV above the valence band.", "A learned potential (PET-OMat) gave DFT its first guesses, and found no other low minimum by pushing the atoms around this vacancy. Also relaxed: O1, 0.09 eV higher (its largest move is Al's 0.18 Å and its highest filled level lies about 1.6 eV above the valence band); O2, 0.22 eV higher (its largest move is Al's 0.18 Å and its highest filled level lies about 1.5 eV above the valence band); O4, 0.57 eV higher (its largest move is Al's 0.14 Å and its highest filled level lies about 1.0 eV above the valence band)."]}, "run_times": {"this_property": ["The learned potential PET-OMat, relaxations of a supercell with a vacancy (95 atoms, 4 defect positions): 98 s on 16 vCPUs (AMD EPYC).", "r²SCAN relaxation in a fixed cell, 5 runs (8 k-points): from 30 s to 40 s (both of those: 95 atoms, 6 steps) on 16 vCPUs (AMD EPYC), summing to 2.9 min.", "r²SCAN single point, 14 runs (95 atoms): from 17 s (8 k-points) to 45 s (18 k-points) on 16 vCPUs (AMD EPYC), summing to 7.4 min.", "r²SCAN single point, 2 runs (24 atoms): 13 s (72 k-points) and 14 s (32 k-points) on 4 vCPUs (AMD EPYC).", "Together these used 3.2 vCPU-hours.", "Its runs, timed or not, include those on the perfect crystal, but not any shared ones behind its element's energy."]}}